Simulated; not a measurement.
{"formula": "NaCN2H", "space_group": "Pbcm", "property": "spin–orbit splittings at the band edges", "method": {"name": "r²SCAN with spin–orbit coupling", "program": "dft", "known_error": "In our tests on 11 semiconductors with no atom heavier than tellurium, r²SCAN's split-off energies were typically 5% under the measured ones (in Carrier and Wei, arXiv:cond-mat/0403409), while its gaps are usually too narrow, and its spin splittings have had only one test against measurement (Sakano et al., arXiv:1205.3005)."}, "notes": ["The bands, and so the gap, were made self-consistent with spin–orbit coupling, with no atom moved.", "The crystal has an inversion, which with time reversal keeps every level twofold, so no band's spins are split.", "The remaining notes are on the crystal's structure and ground state.", "The gap in r²SCAN is typically 20 to 30% too narrow, by our tests."], "values": {"r²SCAN_gap_without_the_coupling_eV": 4.68, "r²SCAN_gap_with_the_coupling_eV": 4.68, "valence_top_at": "Γ", "conduction_bottom_at": "Γ", "valence_spin_splitting_meV": 0, "valence_spin_splitting_coefficient_α_eV_Å": 0, "conduction_spin_splitting_meV": 0, "conduction_spin_splitting_coefficient_α_eV_Å": 0}, "structure": {"cell": {"a": 3.461, "b": 10.395, "c": 6.424}, "sites": [["Na", "4c", 0.2326, 0.25, 0], ["C", "4d", 0.1964, 0.5494, 0.25], ["N", "4d", 0.119, 0.4299, 0.25], ["N", "4d", 0.2946, 0.6593, 0.25], ["H", "4d", 0.1712, 0.9133, 0.25]], "relaxed_in": "r²SCAN", "starting_structure": "a measured one from the Crystallography Open Database"}, "ground_state": {"method": "r²SCAN", "program": "dft", "energy_above_hull_meV_per_atom": 41, "magnetic_order": "none"}, "notes_on_the_results": {"notes": ["Without the coupling, neither edge is a threefold level that lies clear of the other bands, so no split-off energy is given."]}, "run_times": {"this_property": ["r²SCAN+SOC single point with band energies (20 atoms, 48 k-points, with a search for the band edges over many further k-points): 9 s on 16 vCPUs (AMD EPYC)."]}}